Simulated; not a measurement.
{"material": "amorphous SiO₂/largely crystalline HfO₂ with an oxide layer of 75% Ga and 25% Sc", "family": "dipole layers between amorphous silica and largely crystalline hafnia", "design": {"dopant": "Sc", "codopant": "Ga", "share": 75}, "added_cations_1e14_per_cm2": {"Ga": 5.44, "Sc": 1.81}, "method": "Learned potentials made this structure. NEP89 quenched the two films, and PET-MAD relaxed them, and then, with every mass set to 25 u, melted the middle of the stack at 5000 K, held it at 3200 K for 4.5 ps, cooled it to 1400 K in 9 ps and then to 100 K, and relaxed it. r²SCAN at 500 eV (PAW, Γ point, dipole correction) then relaxed it for up to 12 steps, towards 0.12 eV/Å. Atoms tagged 0 stayed where the potentials put them, and those tagged 2 moved as one body. The undoped stacks' and crystalline oxides' values were calculated beforehand in the DFT code, with the same PAW files. A threshold shift is the vacuum step of a blank, which is the same stack with a layer of HfO₂, less this stack's.", "check_against_measurements": "This method missed its check: for six elements, differences between mean shifts were 0.32 V off, where 0.25 was allowed and predicting no change gives 0.44. That supports a large change's direction, and not its size. The other quantities are unchecked. No measured shift was compared for Ga. Measured with Sc alone, in other stacks: −0.05 V for a whole film of its oxide, with fixed charge taken out (Adachi et al., ECS Transactions 11(4), 157, 2007).", "limits": "There is no silicon channel, gate metal or fixed charge, and the layer was put at the interface by hand. The potentials have no explicit long-range electrostatics. PET-MAD's energies favour large dipoles more than r²SCAN's do, so it probably exaggerates differences between layers. The slab's free faces can set its gap. The melt's height is fixed by an assumed volume for each oxide, which the added thickness mostly repeats.", "note": "This is one small glass. Its step scatters from glass to glass by 0.6 to 1.2 V, depending on the layer, so only the mean of many is a prediction. A state's shares are as the DFT code divides it among the atoms, and another division would give other shares.", "zero_of_the_shifts": "The blank only adds HfO₂ to HfO₂, which should shift nothing, yet its vacuum step lies 0.26 ± 0.05 V from that of the stack with no layer, for an unknown cause. So the zero of these shifts is unsure by about that much, and those from the blank were mostly more negative than the measured ones.", "threshold_shift_of_all_cells_V": {"mean": 0.043, "standard_error": 0.068, "cells": 127, "mean_from_the_stack_with_no_layer": 0.308}, "r2SCAN": {"vacuum_step_hafnia_less_silica_eV": -1.024, "slab_gap_eV": 4.448, "highest_filled_state_shares": {"Si": 0.02, "O": 0.95, "Hf": 0.01, "Ga": 0.02, "Sc": 0.0}, "lowest_empty_state_shares": {"Si": 0.04, "O": 0.51, "Hf": 0.21, "Ga": 0.16, "Sc": 0.07}, "threshold_shift_V": -1.118, "largest_force_left_eV_per_angstrom": 1.474, "dopants": {"Ga": {"effective_coordination_number": 3.9, "oxygen_bond_angstrom": 1.856, "share_of_its_oxygens_on_Si": 0.4, "share_of_its_oxygens_on_Hf": 0.6}, "Sc": {"effective_coordination_number": 4.61, "oxygen_bond_angstrom": 2.061, "share_of_its_oxygens_on_Si": 0.82, "share_of_its_oxygens_on_Hf": 0.45}}, "Si_O_Si_bridges": 40, "oxygens_on_one_Si": 16, "O_O_bonds": 0}, "structure_from_the_learned_potentials": {"cell_angstrom": [10.5, 10.5, 29.0], "elements": "Si Si O O O Si O Si Si O O Si O O Si O O O O O O Si O O Si Si Si Si O O O Si O O O O Si O Si O O O O O Si O O O Si O O Si O Si O O Si O O O Si O Si O O O O O Si O Si O Hf O Hf O O O O O O O O O Hf Hf Hf Hf O O O O O O O Hf Hf Hf O O O O O Hf Hf O O O O Hf O Hf O O O Hf O Hf Hf O Hf O O Hf O O O O Hf Hf Hf O Hf O O O O O Hf O Hf O O O Ga O Sc O Ga Ga Ga O O Ga Sc O O O O O O O O Ga", "tags": "11010011101110000100101101000010011000100000001101111100010111110011101111111111112121212122211211222122222122221212212212121221212111212111122211111111111111111111", "positions_angstrom": [[8.796, 4.781, 13.283], [5.729, 7.521, 9.642], [6.332, 1.3, 5.383], [2.891, 5.253, 12.841], [5.314, 8.679, 8.59], [4.929, 1.329, 6.237], [5.28, 0.808, 14.657], [7.578, 3.814, 10.707], [3.222, 0.804, 11.091], [9.841, 3.925, 7.11], [7.255, 4.381, 13.749], [8.534, 1.156, 11.607], [0.913, 2.701, 11.879], [1.359, 10.039, 5.63], [8.41, 9.022, 7.577], [3.289, 8.158, 5.81], [5.456, 6.79, 6.606], [8.703, 4.5, 11.659], [3.045, 9.826, 7.823], [9.927, 9.384, 7.148], [4.507, 6.654, 10.192], [8.284, 3.799, 7.572], [1.909, 0.988, 10.194], [4.074, 2.126, 11.286], [10.483, 0.13, 6.275], [9.969, 7.419, 12.572], [7.74, 1.018, 6.157], [6.879, 6.454, 7.301], [4.402, 2.863, 6.317], [0.426, 1.409, 7.145], [3.008, 10.374, 12.411], [3.821, 6.833, 6.589], [3.861, 0.31, 5.546], [4.869, 9.866, 16.748], [9.922, 3.925, 14.061], [8.003, 7.577, 6.972], [0.567, 2.962, 7.536], [3.082, 6.84, 8.067], [0.645, 1.999, 10.465], [7.867, 2.301, 7.144], [8.279, 9.181, 9.169], [9.19, 0.723, 5.404], [6.716, 6.516, 8.92], [3.444, 5.372, 5.963], [4.472, 10.071, 8.596], [1.948, 3.514, 6.962], [5.925, 3.895, 16.031], [4.221, 10.261, 10.213], [2.856, 9.693, 6.192], [9.015, 7.872, 11.325], [7.422, 2.228, 11.078], [3.447, 5.807, 9.256], [6.396, 8.238, 10.944], [6.4, 5.056, 14.969], [8.104, 3.951, 9.164], [0.556, 2.949, 9.154], [3.469, 4.04, 6.912], [2.803, 7.727, 12.109], [7.447, 10.14, 6.939], [7.752, 10.241, 11.541], [3.664, 4.929, 14.213], [6.066, 4.34, 11.08], [2.144, 6.255, 11.824], [0.572, 6.392, 11.986], [3.98, 4.497, 8.417], [5.157, 0.792, 7.77], [2.298, 5.573, 10.338], [9.763, 1.126, 10.532], [5.273, 9.776, 15.17], [7.414, 4.981, 6.876], [7.955, 8.89, 10.733], [0.146, 8.74, 13.202], [7.582, 6.545, 19.462], [8.988, 1.436, 13.09], [7.663, 1.252, 19.473], [5.85, 5.44, 19.66], [9.536, 0.257, 19.733], [7.815, 2.642, 18.044], [9.376, 8.022, 19.717], [2.621, 2.431, 16.434], [7.685, 5.123, 17.996], [9.492, 2.739, 19.948], [2.419, 9.598, 23.608], [5.953, 7.924, 19.997], [2.417, 2.914, 22.083], [2.222, 4.308, 17.348], [5.916, 8.162, 22.088], [9.538, 9.427, 18.182], [4.167, 6.759, 21.602], [5.951, 2.716, 19.962], [9.419, 9.594, 23.613], [7.667, 9.281, 21.796], [2.416, 1.538, 23.555], [9.498, 5.488, 19.718], [2.646, 0.153, 18.888], [4.169, 0.248, 23.18], [1.876, 9.288, 14.114], [9.362, 4.042, 18.358], [2.418, 6.788, 23.558], [0.668, 9.281, 21.793], [0.67, 6.76, 21.602], [1.632, 7.559, 15.037], [0.667, 4.031, 21.79], [5.917, 2.914, 22.083], [7.668, 0.247, 23.181], [2.415, 4.346, 23.609], [7.666, 6.761, 21.602], [2.155, 5.386, 19.23], [4.166, 1.51, 21.599], [7.668, 5.498, 23.182], [0.67, 1.509, 21.597], [9.418, 2.913, 22.082], [0.635, 3.074, 17.987], [5.919, 4.342, 23.612], [4.891, 2.168, 17.744], [4.167, 5.498, 23.184], [7.669, 1.509, 21.598], [5.87, 9.126, 18.338], [0.668, 5.497, 23.18], [9.418, 6.784, 23.556], [0.708, 1.526, 19.386], [4.168, 4.032, 21.795], [2.392, 7.779, 20.064], [9.418, 8.163, 22.087], [7.22, 7.727, 17.802], [4.171, 9.284, 21.791], [9.418, 1.533, 23.551], [4.32, 3.421, 13.839], [2.419, 8.164, 22.086], [4.151, 1.44, 19.459], [0.668, 0.248, 23.179], [4.045, 7.924, 18.108], [3.988, 6.406, 19.466], [2.256, 9.906, 16.064], [5.917, 9.592, 23.617], [5.772, 0.171, 19.625], [9.418, 4.344, 23.61], [2.46, 2.547, 19.936], [6.0, 3.921, 18.21], [7.692, 10.23, 18.026], [0.705, 6.742, 19.478], [5.919, 1.532, 23.55], [7.668, 4.032, 21.793], [5.915, 6.783, 23.558], [0.052, 2.29, 13.457], [0.254, 0.51, 17.565], [4.606, 2.28, 15.727], [6.671, 8.978, 15.031], [1.411, 1.067, 16.207], [5.065, 3.299, 12.145], [7.668, 7.794, 15.948], [0.98, 0.961, 14.423], [9.071, 6.411, 13.505], [0.443, 7.189, 16.304], [4.352, 8.844, 12.217], [7.402, 6.092, 15.595], [0.966, 8.208, 17.933], [0.388, 5.609, 17.31], [5.037, 5.8, 14.391], [4.167, 8.965, 14.194], [4.119, 4.814, 17.966], [2.736, 4.904, 15.507], [9.409, 8.258, 16.35], [2.655, 9.152, 17.754]]}, "structure_after_r2SCAN": {"cell_angstrom": [10.5, 10.5, 29.0], "elements": "Si Si O O O Si O Si Si O O Si O O Si O O O O O O Si O O Si Si Si Si O O O Si O O O O Si O Si O O O O O Si O O O Si O O Si O Si O O Si O O O Si O Si O O O O O Si O Si O Hf O Hf O O O O O O O O O Hf Hf Hf Hf O O O O O O O Hf Hf Hf O O O O O Hf Hf O O O O Hf O Hf O O O Hf O Hf Hf O Hf O O Hf O O O O Hf Hf Hf O Hf O O O O O Hf O Hf O O O Ga O Sc O Ga Ga Ga O O Ga Sc O O O O O O O O Ga", "tags": "11010011101110000100101101000010011000100000001101111100010111110011101111111111112121212122211211222122222122221212212212121221212111212111122211111111111111111111", "positions_angstrom": [[9.013, 5.175, 13.178], [5.729, 7.515, 9.636], [6.332, 1.3, 5.383], [2.522, 5.411, 12.856], [5.314, 8.679, 8.59], [4.929, 1.329, 6.237], [5.718, 1.618, 13.875], [7.677, 3.969, 10.753], [3.291, 0.932, 11.017], [9.841, 3.925, 7.11], [7.496, 5.081, 13.721], [8.625, 1.212, 11.65], [0.954, 2.756, 11.781], [1.359, 10.039, 5.63], [8.41, 9.022, 7.577], [3.289, 8.158, 5.81], [5.456, 6.79, 6.606], [8.814, 4.827, 11.573], [3.045, 9.826, 7.823], [9.927, 9.384, 7.148], [4.572, 6.572, 10.155], [8.284, 3.799, 7.572], [1.969, 1.009, 10.114], [4.137, 2.251, 11.178], [10.483, 0.13, 6.275], [10.161, 7.844, 12.533], [7.74, 1.018, 6.157], [6.879, 6.454, 7.301], [4.402, 2.863, 6.317], [0.426, 1.409, 7.145], [3.072, 10.528, 12.348], [3.821, 6.833, 6.589], [3.861, 0.31, 5.546], [5.506, 11.094, 16.176], [10.019, 4.16, 13.915], [8.003, 7.577, 6.972], [0.567, 2.962, 7.536], [3.082, 6.84, 8.067], [0.684, 1.976, 10.424], [7.867, 2.301, 7.144], [8.279, 9.181, 9.169], [9.19, 0.723, 5.404], [6.716, 6.516, 8.92], [3.444, 5.372, 5.963], [4.472, 10.071, 8.596], [1.948, 3.514, 6.962], [6.047, 4.641, 15.739], [4.287, 10.331, 10.199], [2.856, 9.693, 6.192], [8.983, 8.173, 11.48], [7.64, 2.411, 11.212], [3.458, 5.801, 9.248], [6.399, 8.292, 10.916], [6.363, 5.808, 14.634], [8.104, 3.951, 9.164], [0.556, 2.949, 9.154], [3.469, 4.04, 6.912], [3.125, 7.81, 11.947], [7.447, 10.14, 6.939], [7.634, 10.426, 11.467], [3.654, 5.227, 13.991], [6.167, 4.357, 11.223], [2.197, 6.496, 11.7], [0.676, 6.948, 11.68], [3.98, 4.497, 8.417], [5.157, 0.792, 7.77], [2.288, 5.644, 10.302], [9.829, 1.064, 10.547], [5.888, 10.643, 14.621], [7.414, 4.981, 6.876], [7.912, 9.044, 10.732], [0.313, 9.178, 13.131], [7.998, 7.396, 19.081], [9.138, 1.438, 13.123], [8.034, 2.117, 19.084], [6.305, 6.284, 19.315], [9.849, 1.004, 19.385], [8.172, 3.503, 17.651], [9.744, 8.814, 19.428], [3.057, 2.942, 16.317], [8.097, 6.015, 17.538], [9.819, 3.52, 19.573], [2.809, 10.454, 23.213], [6.346, 8.781, 19.546], [2.807, 3.77, 21.687], [2.648, 4.877, 17.295], [6.306, 9.019, 21.693], [9.768, 10.126, 17.826], [4.557, 7.615, 21.207], [6.353, 3.55, 19.604], [9.808, 10.45, 23.218], [8.057, 10.137, 21.4], [2.806, 2.394, 23.16], [9.846, 6.263, 19.39], [2.941, 0.953, 18.659], [4.559, 1.104, 22.785], [2.034, 9.846, 14.018], [9.731, 4.843, 17.979], [2.807, 7.644, 23.162], [1.057, 10.137, 21.397], [1.06, 7.616, 21.206], [2.06, 8.05, 14.801], [1.057, 4.887, 21.394], [6.307, 3.771, 21.687], [8.058, 1.103, 22.786], [2.805, 5.202, 23.214], [8.056, 7.617, 21.207], [2.598, 6.225, 19.008], [4.556, 2.366, 21.203], [8.058, 6.354, 22.786], [1.06, 2.365, 21.202], [9.808, 3.77, 21.687], [0.929, 3.728, 17.635], [6.309, 5.198, 23.216], [5.286, 3.018, 17.496], [4.557, 6.354, 22.788], [8.059, 2.366, 21.203], [6.306, 10.022, 17.841], [1.058, 6.353, 22.785], [9.808, 7.641, 23.16], [1.025, 2.228, 19.029], [4.558, 4.888, 21.399], [2.802, 8.716, 19.586], [9.808, 9.02, 21.691], [7.829, 8.723, 17.462], [4.56, 10.14, 21.396], [9.807, 2.39, 23.156], [4.3, 3.716, 13.749], [2.808, 9.02, 21.69], [4.494, 2.242, 19.124], [1.058, 1.104, 22.783], [4.534, 8.835, 17.661], [4.479, 7.287, 19.071], [2.693, 10.444, 15.927], [6.307, 10.448, 23.221], [6.113, 0.966, 19.197], [9.808, 5.2, 23.214], [2.833, 3.447, 19.46], [6.394, 4.779, 17.849], [8.068, 11.188, 17.603], [1.058, 7.453, 19.143], [6.308, 2.388, 23.154], [8.058, 4.888, 21.397], [6.305, 7.639, 23.162], [0.093, 2.508, 13.367], [0.594, 1.132, 17.276], [4.996, 2.731, 15.542], [7.367, 9.998, 14.673], [1.868, 1.608, 16.028], [5.232, 3.16, 12.244], [8.087, 8.548, 15.518], [1.213, 1.357, 14.323], [9.476, 6.74, 13.549], [0.84, 7.759, 16.043], [4.574, 9.009, 12.144], [6.83, 7.205, 15.301], [1.223, 8.868, 17.625], [0.767, 6.24, 17.116], [4.987, 6.177, 13.754], [4.81, 9.559, 13.983], [4.529, 5.676, 17.727], [2.987, 5.422, 15.449], [9.838, 8.842, 15.934], [2.901, 9.79, 17.738]]}, "run_times": ["melt and quench of 2 cells with the learned potential PET-MAD, 64 runs (164 atoms): 2,055 to 5,384 s each on 4 vCPUs (AMD EPYC, Intel Xeon).", "r²SCAN relaxation, 128 runs (164 atoms): 103 to 858 s each on 16 vCPUs (AMD EPYC, Intel Xeon).", "HSE06 single point, 4 runs (164 atoms): 388 to 704 s each on 16 vCPUs (AMD EPYC, Intel Xeon)."]}